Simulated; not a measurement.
{"formula": "Li2MgSbS4", "space_group": "Imma", "property": "band gap", "method": {"name": "HSE06, without phonons or spin–orbit coupling, but for the values that name the coupling", "program": "dft", "known_error": "In our tests HSE06 closed several narrow gaps, of up to 0.3 eV, and an optical one of 0.75 eV. A zero can also be false where the real crystal has a lower symmetry."}, "notes": ["The calculation keeps the crystal's symmetry, so it could miss a gap that needs orbitals or charges to order, or atoms to pair."], "values": {"band_gap_eV": 0.0, "band_gap_with_spin_orbit_eV": 0.0}, "structure": {"cell": {"a": 7.426, "b": 7.47, "c": 10.552}, "sites": [["Li", "4a", 0, 0, 0], ["Li", "4c", 0.25, 0.25, 0.25], ["Mg", "4b", 0, 0, 0.5], ["Sb", "4d", 0.25, 0.25, 0.75], ["S", "8h", 0, 0.0025, 0.2528], ["S", "8i", 0.2441, 0.25, 0.5049]], "relaxed_in": "r²SCAN", "starting_structure": "a calculated one from the Alexandria database"}, "ground_state": {"method": "r²SCAN", "program": "dft", "energy_above_hull_meV_per_atom": 51, "band_gap_eV": 0.0, "band_gap_with_spin_orbit_eV": 0.0, "magnetic_order": "none"}, "notes_on_the_results": {"notes": ["When HSE06 is made self-consistent with spin–orbit coupling, there is still no gap."]}, "run_times": {"this_property": ["HSE06 single point with band energies (16 atoms, 4×4×4 k-mesh, bands at 2 k-points): 22 s on 16 vCPUs (Intel Xeon).", "r²SCAN+SOC single point with band energies (16 atoms, 5×5×5 k-mesh, with a search for the band edges over many further k-points): 20 s on 16 vCPUs (AMD EPYC).", "HSE06+SOC single point with band energies (16 atoms, 4×4×4 k-mesh, bands at 2 k-points): 3.9 min on 32 vCPUs (Intel Xeon).", "Together these used 2.3 vCPU-hours."]}}